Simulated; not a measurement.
{"formula": "K2CaV2O7", "space_group": "P-1", "property": "Seebeck coefficient against doping and temperature", "of": {"carriers": "electrons"}, "method": {"name": "Boltzmann equation at a constant relaxation time, on r²SCAN's bands with spin–orbit coupling", "program": "The DFT code and BoltzTraP2 26.3.1", "known_error": "In our only tests with gaps over 1 eV in r²SCAN, on three oxides and TiCoSb, whose gaps reach 2.2 eV, it fell short of all 14 measured coefficients, typically by a third. Our checks add no k-points between the lines that a note describes, so a value can occasionally be off by several times what they show, above all where many bands cross near an edge, as in a supercell."}, "notes": ["Each mass is that of one parabolic band with as many electrons and the same conductivity or Seebeck coefficient.", "The values without an axis are for grains of all orientations side by side. In so low a symmetry the axes are the conductivity's principal ones, which are found anew at each doping and temperature.", "While one sign of carrier conducts, the coefficient depends on how the relaxation time changes with energy, and not on its length. The second set of values has scattering in proportion to the density of states, which in doped crystals missed measurements by more, nearly always falling short, and sometimes had the wrong sign.", "Doping only moves the Fermi level in the static crystal's bands, which is crude at 10²¹ per cm³. Phonon drag and polarons are left out, and whether the crystal can be so doped or so heated isn't calculated.", "The remaining notes are on the crystal's structure and ground state.", "In a chromate or an alkali metal's vanadate, the gap in r²SCAN can be too wide, as four were by 15 to 23% in our tests."], "caution": "Some of these results are doubtful; see the notes after them.", "structure": {"cell": {"a": 5.799, "b": 7.148, "c": 10.433, "alpha": 99.64, "beta": 105.84, "gamma": 106.34}, "sites": [["K", "2i", 0.0775, 0.2225, 0.448], ["K", "2i", 0.3701, 0.109, 0.2112], ["Ca", "2i", 0.2792, 0.2718, 0.858], ["V", "2i", 0.1253, 0.7172, 0.8966], ["V", "2i", 0.2985, 0.7003, 0.3602], ["O", "2i", 0.0248, 0.7535, 0.0309], ["O", "2i", 0.0984, 0.8343, 0.3336], ["O", "2i", 0.1356, 0.442, 0.2535], ["O", "2i", 0.2211, 0.9373, 0.8557], ["O", "2i", 0.3724, 0.6859, 0.5232], ["O", "2i", 0.3732, 0.6266, 0.9287], ["O", "2i", 0.4379, 0.1969, 0.679]], "relaxed_in": "r²SCAN", "starting_structure": "a calculated one from the Materials Cloud three-dimensional crystals database, as copied in the data set Massive Atomic Diversity"}, "values": {"net_doping_per_cm3": [1e+18, 1e+19, 1e+20, 1e+21], "seebeck_coefficient_microvolt_per_K": {"300 K": [-753, -555, -356, -155], "600 K": [-803, -605, -406, -207], "900 K": [-829, -630, -432, -232]}, "seebeck_coefficient_with_scattering_by_density_of_states_microvolt_per_K": {"300 K": [-741, -542, -344, -143], "600 K": [-792, -594, -395, -195], "900 K": [-821, -623, -424, -225]}, "seebeck_coefficient_by_axis_microvolt_per_K": {"best conducting": {"300 K": [-751, -553, -354, -152], "600 K": [-805, -607, -408, -210], "900 K": [-831, -632, -434, -234]}, "second": {"300 K": [-754, -556, -357, -155], "600 K": [-795, -596, -397, -196], "900 K": [-818, -620, -421, -220]}, "third": {"300 K": [-759, -561, -362, -167], "600 K": [-830, -631, -433, -237], "900 K": [-860, -662, -463, -265]}}, "conductivity_over_relaxation_time_1e18_per_ohm_m_s": {"300 K": [0.0016, 0.016, 0.16, 1.4], "600 K": [0.00086, 0.0086, 0.085, 0.77], "900 K": [0.00057, 0.0057, 0.057, 0.53]}, "conductivity_over_relaxation_time_by_axis_1e18_per_ohm_m_s": {"best conducting": {"300 K": [0.0024, 0.024, 0.24, 2.0], "600 K": [0.0013, 0.013, 0.13, 1.2], "900 K": [0.00088, 0.0088, 0.087, 0.81]}, "second": {"300 K": [0.002, 0.02, 0.2, 1.7], "600 K": [0.0011, 0.011, 0.1, 0.93], "900 K": [0.00067, 0.0067, 0.066, 0.6]}, "third": {"300 K": [0.00038, 0.0038, 0.037, 0.32], "600 K": [0.00023, 0.0023, 0.023, 0.22], "900 K": [0.00018, 0.0018, 0.018, 0.17]}}, "fermi_level_above_the_conduction_band_bottom_eV": {"300 K": [-0.19, -0.13, -0.07, 0.0], "600 K": [-0.42, -0.3, -0.18, -0.05], "900 K": [-0.66, -0.48, -0.31, -0.12]}, "conductivity_mass_in_electron_masses": {"300 K": [18, 18, 18, 21], "600 K": [33, 33, 33, 36], "900 K": [49, 49, 49, 53]}, "seebeck_mass_in_electron_masses": {"300 K": [7.5, 7.5, 7.4, 6.4], "600 K": [5.5, 5.5, 5.5, 5.1], "900 K": [4.5, 4.5, 4.5, 4.2]}, "highest_power_factor_over_relaxation_time_1e10_W_per_m_K2_s": {"300 K": 3.5, "600 K": 3.3, "900 K": 2.8}, "doping_at_that_power_factor_per_cm3": {"300 K": 6e+20, "600 K": 1e+21, "900 K": 1e+21}, "seebeck_coefficient_at_that_power_factor_microvolt_per_K": {"300 K": -195, "600 K": -207, "900 K": -232}, "gap_of_these_bands_eV": 3.8}, "ground_state": {"method": "r²SCAN", "program": "dft", "energy_above_hull_meV_per_atom": 0, "magnetic_order": "none"}, "notes_on_the_results": {"notes": ["The electrons are so heavy that they may hop rather than move in bands, which the calculation assumes.", "The bands have a gap of 3.80 eV, against a gap of 3.80 eV without spin–orbit coupling.", "Within 0.3 eV of their bottom, the conduction bands have minima at the zone-boundary point k = (0.5, 0, 0) (one valley), at the zone-boundary point k = (0, 0.5, 0) (one valley, 0.07 eV higher), at the zone-boundary point k = (0, 0, 0.5) (one valley, 0.12 eV higher) and at the zone-boundary point k = (0, 0, 0.5) (one valley, 0.19 eV higher). Here k is in the reciprocal axes of the conventional cell. Valleys with a barrier of under 15 meV between them count as one. Where two bands cross, the interpolation can make the crossing look like a valley.", "The sums count the calculated bands' states within 1.2 eV of the band edges, with BoltzTraP2's limit on the Fermi function's argument (fd._FD_XMAX) set to 60. For the second set, our script finds the mean squared velocity at each energy in bins of 0.005 meV, on up to eight randomly shifted k-meshes.", "BoltzTraP2 interpolated the bands from 242 k-points that symmetry leaves distinct, and misses further points near the edges by about 1 meV. The crystal's lattice planes lie up to 9.7 Å apart, so each k-point near a band edge was put on a line of 12 across the zone, at right angles to those planes. As a check, the sums were repeated with lines of half as many, and with a Fourier series that is smoother from one line to the next, each time with other random shifts. That changes the given tables of Seebeck coefficients and conductivities by 3% or less, with a coefficient's size taken as at least 86 μV/K and at most 500.", "The highest power factor is sought among the dopings of 10¹⁷ to 10²¹ per cm³ that give the coefficient the carriers' own sign, and leave the Fermi level within 0.5 eV of the gap. At 600 and 900 K it is still rising at one of those limits."]}, "run_times": {"this_property": ["r²SCAN+SOC single point with band energies, 2 runs (24 atoms, 24 k-points): 28 s (bands at 40 k-points) and 74 s (bands at 61 k-points) on 16 vCPUs.", "r²SCAN+SOC single point with band energies (24 atoms, 24 k-points, bands at 187 k-points): 4.2 min on 16 vCPUs (Intel Xeon).", "BoltzTraP2, band interpolation and Boltzmann transport, 3 runs (24 atoms, 23 bands): from 15 s to 28 s (both of those: 242 irreducible k-points) on 4 vCPUs (AMD EPYC), summing to 63 s.", "BoltzTraP2, band interpolation and search for valleys (24 atoms, 23 bands, 61 irreducible k-points): 3 s on 4 vCPUs (AMD EPYC).", "Together these used 98 vCPU-minutes."]}}